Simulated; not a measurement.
{"fragment": "CH3C(O)CHC(CH2)O", "formula": "C5H6O2", "face": "Ni₂Al₃(10-11)", "about": "Part of a network of reactions for the thermal atomic layer deposition of Ni2Al3 on itself. The slab was cut from the crystal at rev-vdW-DF2's lattice (a = 4.023, c = 4.895 Å), and is 8.5 Å thick, with its lowest 56% of atoms held and Al outermost. In rev-vdW-DF2 it had the lowest surface energy of 27 endings of 9 low-index faces that aren't polar, each in its smallest cell, at chemical potentials midway between those of the film's equilibria with its two neighbouring solids. In rev-vdW-DF2's tests of this slab with Cl, CO and an adatom, a finer k-mesh than the energies' moved an energy of adsorption by up to 0.01 eV (0.9%), a wider cell (where the site was the same) by 0.01 eV (0.9%), and more held layers by 0.04 eV (2.9%), where the percentages are of those energies' mean size.", "method": "Plane-wave PAW DFT. rev-vdW-DF2 made the structures and vibrations, from starts that learned potentials proposed, and r²SCAN+rVV10, optB88-vdW and RPBE are single points on those structures. optB88-vdW is close kin to rev-vdW-DF2, so their agreement shows little, and RPBE has no dispersion, so it binds large fragments too weakly. A star marks what is adsorbed. Each fragment is alone in its cell on a clean face, where a film that grows is crowded and rough. Energies are electronic, with no zero-point energy unless they say so. The slab is Al60Ni30, with its lowest 50 atoms held, in a cell of 1.21 nm² by 25 Å, with a dipole correction. Its k-mesh is 2×2 shifted for structures and 3×3 for energies, which are extrapolated from a Gaussian smearing of 0.2 eV. Each energy had a search for lower electronic states. rev-vdW-DF2's also tested for a magnet, and the other methods have spin only where it found one. Free molecules and solids were relaxed in rev-vdW-DF2 too, in cells and meshes of their own, and each method has one cutoff for them and the slab. Atoms count as bonded within 1.22 times the sum of their covalent radii plus 0.1 Å, and hollows of different stacking aren't told apart. Wavenumbers are with the slab held still, so by the reduced mass the stretch of a bond to one of its atoms is too low, by up to about half where that atom is much the lighter.", "search": "The learned potential PET-MAD relaxed 112 starts, which were made by docking it at random sites. It then tried 96 changes to the lowest. Another learned potential relaxed 144 more starts. DFT relaxed 5 of the proposed structures.", "known_errors": ["Against 9 binding energies of H, O and small molecules on Ru, Rh and Ir, derived from measurements, the mean absolute error was 0.33 eV (29% of the mean size) in rev-vdW-DF2, 0.49 (43%) in r²SCAN+rVV10, 0.33 (29%) in optB88-vdW and 0.29 (25%) in RPBE. In rev-vdW-DF2, all of them were too strong. RPBE's error is mostly that of NH₃ and two alkanes, which it binds too weakly or not at all. In rev-vdW-DF2, 7 differences between them of over 0.2 eV (0.61 on average) were 25% off, and 100% had the right sign. So rev-vdW-DF2 missed our pass mark (0.2 eV and 25%, with differences under 50% off and 85% right in sign). Trends between faces are barely tested. No measured case had a halogen, a precursor or a large ligand, or was on Mo or a compound.", "A random 75 early fragments were searched again, about three times as hard and from another seed. In rev-vdW-DF2 that found a state over 0.1 eV lower (3% of a mean formation energy) in 6 of them, by at most 0.8 eV. The larger ones among them had had about 50 to 65 starts on PET-MAD, where later ones have 112."], "first_starts_that_became_something_else_on_PET-MAD": {"CH3C(O)CHCCH2* + O*": 3, "cyclo[C(CH3)CHC(O)CH2O]*": 1, "cyclo[C(CH3)(O)CH2C(O)CH]*": 1, "cyclo[C(O)CH(C(CH3)(O))CH2]*": 1}, "formation_energy_eV": {"reaction": "5 CH4(g) + 2 H2O(g) → CH3C(O)CHC(CH2)O* + 9 H2(g)", "rev-vdW-DF2": 1.86, "r²SCAN+rVV10": 2.32, "optB88-vdW": 1.56, "RPBE": 4.22, "range": "2.66 eV, 107% of their mean size (0.76 eV without RPBE)", "signs": "agree"}, "in_rev-vdW-DF2": {"bonded": "C to 1 Al (×3); O to 2 Al (×2)", "bonds_to_the_slab_Å": {"C1–Al(s)": [2.15], "O5–Al(s)": [1.94, 2.18], "C6–Al(s)": [2.19], "C8–Al(s)": [2.04], "O13–Al(s)": [1.86, 1.89]}, "own_bonds_Å": {"C1–C4": 1.43, "C4–O5": 1.34, "C4–C6": 1.44, "C6–C8": 1.51, "C8–C9": 1.52, "C8–O13": 1.51}, "bader_charge_e": -3.32, "bader_charges_e": {"C1": -0.48, "C4": 0.55, "O5": -1.39, "C6": -0.44, "C8": -0.19, "C9": 0.03, "O13": -1.46}, "work_function_eV": {"clean": 3.87, "with_it": 3.68}, "largest_move_of_a_slab_atom_Å": 0.4, "poses_and_their_eV_above_it_on_the_structures_mesh": [["C to 1 Al (×3); O to 2 Al (×2)", 0.0], ["C to 1 Al (×3); O to 2 Al (×2)", 0.11], ["C to 1 Al (×3); O to 1 Al; O to 2 Al", 0.21], ["C to 1 Al (×2); O to 2 Al (×2)", 0.26]], "structure_Å": "C1 0.00 0.00 2.21; H2 -0.25 -1.01 2.57; H3 0.85 0.45 2.73; C4 -1.13 0.86 2.02; O5 -2.26 0.29 1.58; C6 -1.07 2.30 1.96; H7 -0.37 2.77 2.68; C8 -2.41 2.94 1.71; C9 -3.25 3.10 2.97; H10 -3.42 2.12 3.43; H11 -4.23 3.55 2.75; H12 -2.74 3.75 3.70; O13 -2.30 4.32 1.11; Al(s) 0.49 -0.17 0.12; Al(s) -2.37 -0.95 0.10; Al(s) -3.08 1.76 0.19; Al(s) -0.17 2.43 -0.03; Al(s) -3.77 4.66 -0.02; Al(s) -1.08 5.18 0.00"}, "run_times": ["a search for a fragment's poses with the learned potential PET-MAD (103 atoms): 1,248 s on 16 vCPUs (Intel Xeon).", "relaxations with a learned potential, and not DFT (103 atoms): 26 s on one shared H100.", "rev-vdW-DF2 relaxation of a slab, 6 runs (90 to 103 atoms): 31 to 314 s each on 16 vCPUs (AMD EPYC, Intel Xeon).", "rev-vdW-DF2 single point on a slab, with a search for lower electronic states, 3 runs (90 to 103 atoms): 43 to 650 s each on 16 vCPUs (AMD EPYC, Intel Xeon).", "r²SCAN+rVV10 single point on a slab, with a search for lower electronic states, 2 runs (90 to 103 atoms): 131 to 135 s each on 16 vCPUs (AMD EPYC).", "optB88-vdW single point on a slab, with a search for lower electronic states, 2 runs (90 to 103 atoms): 32 to 70 s each on 16 vCPUs (AMD EPYC).", "RPBE single point on a slab, with a search for lower electronic states, 2 runs (90 to 103 atoms): 42 to 130 s each on 16 vCPUs (AMD EPYC, Intel Xeon).", "rev-vdW-DF2 force constants of an adsorbate by finite differences in the DFT code, 3 runs (103 atoms): 555 to 1,515 s each on 16 vCPUs (Intel Xeon)."]}